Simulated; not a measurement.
{"formula": "YPt2", "space_group": "Fd-3m", "property": "surface energy and work function", "of": {"face": "(1 0 0)", "termination": "half a plane of Y, with 2 Pt at 0.96 Å beneath it as cut"}, "method": {"name": "r²SCAN on a slab", "program": "dft", "known_error": "In our r²SCAN tests, work functions were 0.2 eV too low on average and up to 0.7 (37 faces of 16 crystals), and five elements' mean surface energies within 21% of measurement; compounds' are untested."}, "notes": ["The surface stress is rough: in our test on one face of a metal, it went from 0.8 to 1.9 N/m with the mesh and the thickness.", "The cut leaves half of one plane on each side, and a face that ends in a whole plane can have very different values.", "The cut breaks 34.2 Y–Pt (3.17 Å), 13.7 Pt–Pt (2.70 Å) and 6.8 Y–Y (3.31 Å) bonds per nm², for the two new faces together.", "The slab is bare and stoichiometric. A learned potential (PET-OMat) chose its cut and starting positions, from which r²SCAN relaxed it. A reconstruction may have been missed, and no other thickness was tried.", "The values leave out spin–orbit coupling.", "The remaining notes are on the crystal's structure and ground state.", "A real form can lie above another if it is made at high pressure or temperature. DFT can also misrank two forms, as r²SCAN puts rutile above anatase, and hcp Co above bcc."], "values": {"surface_energy_J_per_m2": 1.49, "work_function_eV": 3.48, "tensile_surface_stress_averaged_over_directions_N_per_m": 1.2, "outer_atoms_move_out_from_slab_middle_A": {"Y": -0.24}}, "structure": {"origin_choice": 2, "cell": {"a": 7.647}, "sites": [["Y", "8a", 0.125, 0.125, 0.125], ["Pt", "16d", 0.5, 0.5, 0.5]], "relaxed_in": "r²SCAN", "starting_structure": "a measured one from the Crystallography Open Database", "slab": {"atoms": 48, "thickness_A": 15.3, "surface_cell": {"a": 7.65, "b": 7.65, "gamma": 90.0}}}, "ground_state": {"method": "r²SCAN", "program": "dft", "energy_above_hull_meV_per_atom": 45, "magnetic_order": "none"}, "notes_on_the_results": {"notes": ["The remaining notes are on the crystal's structure and ground state.", "The crystal lies 45 meV per atom above another structure of this formula, one from our own calculations in space group Cmcm."]}, "run_times": {"this_property": ["The learned potential PET-OMat, first guess at the structure, which DFT may not use (6 atoms): 11 s on 4 vCPUs (AMD EPYC).", "The learned potential PET-OMat, screening and relaxations of candidate slabs, 3 runs (at most 112 atoms): from 39 s (1 face) to 3.3 min (7 faces) on 16 vCPUs, summing to 5.0 min.", "r²SCAN relaxation in a fixed cell, 6 runs (cell with vacuum): from 28 s (24 atoms, 49 k-points, 5 steps) to 3.8 min (48 atoms, 28 k-points, 9 steps) on 16 vCPUs (AMD EPYC), summing to 9.1 min.", "r²SCAN single point, 8 runs: from 29 s (24 atoms, 100 k-points, cell with vacuum) to 3.0 min (48 atoms, 60 k-points, cell with vacuum) on 16 vCPUs (AMD EPYC), summing to 9.9 min.", "r²SCAN single point, 2 runs (6 atoms): 38 s (1,500 k-points) and 45 s (1,920 k-points) on 4 vCPUs (AMD EPYC).", "Together these used 6.5 vCPU-hours.", "These runs were for 6 cuts of its faces together."]}}